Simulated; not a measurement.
{"formula": "SrMn4F12", "space_group": "Im-3m", "property": "optical response and colour of a metal", "method": {"name": "r²SCAN+U (U = 1.7 eV on Mn)", "program": "dft", "known_error": "In our tests on 21 metals, its reflectance near 633 nm missed the measured one by 4 percentage points in the median, but by 19 to 28 in copper, TiN and AuAl₂, and in an earlier test by 38 in VN."}, "notes": ["The spectrum is that of independent particles, without local fields or spin–orbit coupling. The free electrons' damping isn't calculated, but taken as 0.1 eV. The transitions between bands are smeared by 0.1 eV, and their lifetimes, which would smooth peaks and dips, are left out.", "A reflectance is a flat surface's at normal incidence, and the colour is that of its mirror reflection in daylight. They and ε are means over polarisations. The film is free-standing and has that mean ε, and the sunlight is AM1.5G. The sphere is far smaller than the wavelength, and a value for a range is a mean over photon energy.", "These are the figures of the magnetic order that is given, and can change much with that order. The plasma energy and colour can be far off if the moments are false.", "The lowest plasmon is taken as the first energy at which ε₁ rises through zero with an ε₂ under 2, or under 5 if that zero is sharp. The strongest peak of energy loss can lie far higher.", "The remaining notes are on the crystal's structure and ground state.", "r²SCAN+U can choose the wrong magnetic order, or give one to a crystal that really has none."], "caution": "The crystal's structure or ground state is in some doubt; see the notes after the results.", "values": {"unscreened_plasma_energy_of_free_electrons_eV": 2.42, "lowest_plasmon_eV": 2.07, "interband_onset_eV": null, "width_of_clear_window_above_plasmon_eV": 5.71, "reflectance_percent": {"450 nm": 0, "550 nm": 5, "633 nm": 55, "650 nm": 57}, "permittivity_at_633_nm": {"ε1": -0.29, "ε2": 0.23}, "interband_ε2": {"0.5 eV": 5.6, "0.75 eV": 3.8, "1 eV": 2.3, "1.25 eV": 1.0, "1.5 eV": 0.71, "2 eV": 0.12, "3 eV": 0.04, "5 eV": 0.03}, "plasmonic_quality_−ε1/ε2_at_633_nm": 1.3, "colour_CIELAB": {"L*": 45, "a*": 52, "b*": 75, "C*": 91}, "sunlight_absorbed_by_an_opaque_piece_percent": 56, "daylight_through_a_10_nm_film_percent": 99, "absorption_of_a_small_sphere_in_water_um2_per_um3": {"400 to 700 nm": 2.3, "700 to 1350 nm": 42}, "mean_interband_ε2_from_800_to_2500_nm": 2.5}, "structure": {"cell": {"a": 8.002}, "sites": [["Sr", "2a", 0, 0, 0], ["Mn", "8c", 0.25, 0.25, 0.25], ["F", "24h", 0, 0.2365, 0.2365]], "relaxed_in": "r²SCAN+U (U = 1.7 eV on Mn)", "starting_structure": "a guess, made by putting other elements into another crystal's structure, and relaxing or resizing it with learned potentials"}, "ground_state": {"method": "r²SCAN+U", "program": "dft", "energy_above_hull_meV_per_atom": 20, "magnetic_order": "ferromagnetic", "kind_of_order_is_decided_in_this_method": false}, "notes_on_the_results": {"notes": ["With the transitions between bands, the lowest plasmon lies at 2.07 eV, where the mean ε₁ rises through zero and ε₂, with the free electrons' part, is 0.14.", "Up to 8 eV, the mean ε₂ of the transitions between bands has a local peak of 0.34 at 6.8 eV. It is already over 1 at 0.3 eV, the lowest energy that is looked at, so no onset is given. But it falls under 1 higher up. Counting only energies below 5 eV, it stays there longest from 1.27 eV, and that stretch ends at 7.78 eV. It stays under 1 from the plasmon up to 7.78 eV, which is a clear window of 5.71 eV.", "Between 0.5 and 5 eV, a small sphere of it in water absorbs with its most prominent peak at 1.24 eV, where its cross-section for each volume is 92 μm² per μm³ and ε is −3.2 + 1.4i. The sphere's plasmon needs ε₁ near −3.5 and a small ε₂.", "The remaining notes are on the crystal's structure and ground state.", "The Mn ions lie on a symmetry axis and, by a rough count from the net moment, may have their d level partly filled, and no run started from a Jahn–Teller distortion that alternates from ion to ion. So r²SCAN+U could have missed a gap that needs such a distortion, or an order of the orbitals or charges.", "The ground state's Fermi level lies about 0.7 eV below a gap of about 3.0 eV, with 2 holes between them for every 17 atoms.", "The crystal comes out as a metal with its U, which suits insulators: a U favours moments, and an order of charges or orbitals that would open a gap can be missed."]}, "run_times": {"this_property": ["r²SCAN+U single point with independent-particle optics (17 atoms, 10×10×10 k-mesh, 191 bands, k·p interpolation between the k-points, spin-polarised): 90 s on 16 vCPUs (Intel Xeon)."]}}